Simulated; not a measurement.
{"formula": "PrCuO2", "space_group": "R-3m", "property": "large polarons", "method": {"name": "r²SCAN, by Fröhlich's model and Feynman's solution of it, from the band masses, the Born charges and the vibrations at Γ", "program": "our DFT code", "known_error": "In our tests on six simple semiconductors and halides, the electrons' coupling lay within 20% of the value that follows from measurements in five (listed by Devreese, arXiv:cond-mat/0004497) and was half of it in CuCl (whose measured phonon we took from memory), and holes, edges of d or f bands and compounds of Pb, Bi or Po weren't tested; none of those tests used our PAW files with 4f in the core."}, "notes": ["With 4f held in the core, the band edges are those of the other electrons, and the real crystal may have a 4f level between them.", "Masses are in electron masses, at the polar phonons' energy from each band edge, and α is the Fröhlich coupling. The model leaves out short-range forces, which can trap a carrier whatever its α.", "Here k is in the reciprocal vectors of the cell that is given.", "The remaining notes are on the crystal's structure and ground state.", "Pr is calculated as trivalent, with its 4f electrons held in the core, so their moment and levels are left out. Its PAW file is pslibrary's, regenerated with an added f projector that was set by agreement with VASP.", "r²SCAN binds monovalent Cu in oxides too weakly against divalent Cu and the metal, by about 0.1 eV for each Cu atom in our test against measurement. So it makes Cu₂O unstable against CuO and Cu, though the real one is stable. Pr's filled 4f level can really lie above the anions' bands, and narrow the gap greatly.", "r²SCAN puts Cu's and Ag's filled d levels too high, so such a compound's gap is typically 0.8 to 1.5 eV too narrow, and can close."], "values": {"electron_frohlich_coupling": 1.9, "electron_polaron_binding_meV": 89, "electron_polaron_mass_m_e": 0.94, "hole_frohlich_coupling": 3.26, "hole_polaron_binding_meV": 154, "hole_polaron_mass_m_e": 4.4, "mean_longitudinal_polar_phonon_meV": 46}, "structure": {"cell": {"a": 3.796, "c": 17.014}, "sites": [["Pr", "3a", 0, 0, 0], ["Cu", "3b", 0, 0, 0.5], ["O", "6c", 0, 0, 0.3944]], "relaxed_in": "r²SCAN", "starting_structure": "a measured one from the Crystallography Open Database"}, "ground_state": {"method": "r²SCAN", "program": "our DFT code", "energy_above_hull_meV_per_atom": 35, "magnetic_order_without_4f_moments": "none"}, "notes_on_the_results": {"notes": ["ε∞ is 4.63 and ε₀ is 11.7, and 1/ε∞ − 1/ε₀, as a mean over directions, is 0.130. The longitudinal polar modes that screen most lie between 16 and 83 meV. One mean stands for them only roughly.", "Electrons, at the zone-boundary point k = (0.5, 0, 0.5): the conductivity mass is 0.62, and α uses ⟨√m⟩² = 0.68. Summed over the polar modes, α is 1.90, and with a mean phonon of 46 meV the length √(ħ/2mω) is 11.1 Å. The polaron is bound by 88.7 meV, and its mass is 0.94. With the band's anisotropy, the coupling is taken to add to the polaron's mass as α = 2.13 would in a round band. By direction and band, the masses run from about 0.36 to 1.4 or more, so one mass stands for them only roughly.", "Holes, at the zone-boundary point k = (0, 0, 1.5): the conductivity mass is 1.8, and α uses ⟨√m⟩² = 2.0, over 2 bands. Summed over the polar modes, α is 3.26, and with a mean phonon of 45 meV the length √(ħ/2mω) is 6.5 Å. The polaron is bound by 154 meV, and its mass is 4.4. With the band's anisotropy, the coupling is taken to add to the polaron's mass as α = 3.96 would in a round band. The bands' mixing, which is left out, would make the polaron heavier. By direction and band, the masses run from about 0.77 to 6.5 or more, so one mass stands for them only roughly. Another valley at the zone-boundary point k = (0.5, 0, 0.5), 0.08 eV further from the gap, is left out."]}, "run_times": {"this_property": ["Our DFT code, r²SCAN DFPT Γ-point phonons, permittivity and Born charges with their ground state (4 atoms, 196 k-points, 256-point k-mesh for the field's response in a reduced basis, 1,944-point k-mesh for the sum of the electric susceptibility): 3.0 min on 4 vCPUs (AMD EPYC).", "Our DFT code, r²SCAN single point with band energies, 5 runs (4 atoms, 196 k-points): from 3 s (bands at 8 k-points) to 6 s (bands at 30 k-points) on 4 vCPUs (AMD EPYC), summing to 25 s.", "Together these used 13 vCPU-minutes."]}}